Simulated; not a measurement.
{"formula": "LaYC4", "space_group": "C2/m", "property": "plasma frequency and Fermi velocity", "method": {"name": "r²SCAN", "program": "The DFT code and BoltzTraP2 26.3.1", "known_error": "In our tests on 28 metals, its plasma frequencies missed the measured ones by 13% in the median and were mostly too high, most of all in the magnets Fe and FeSn, at 1.7 and 2.6 times the measured."}, "notes": ["BoltzTraP2 interpolated the bands from 4730 irreducible k-points. The sums over the Fermi surface are at 300 K, without spin–orbit coupling. The plasma frequency is Drude's, unscreened. All electrons are taken to have one mean free path λ, which isn't calculated. Correlations that make electrons heavier are left out."], "structure": {"cell": {"a": 7.534, "b": 3.793, "c": 7.35, "beta": 117.95}, "sites": [["La", "2a", 0, 0, 0], ["Y", "2d", 0, 0.5, 0.5], ["C", "4i", 0.1914, 0, 0.7788], ["C", "4i", 0.2962, 0, 0.6816]], "relaxed_in": "r²SCAN", "starting_structure": "a calculated one from the Alexandria database"}, "values": {"plasma_frequency_eV": 5.72, "rms_fermi_velocity_1e5_m_per_s": 8.13, "resistivity_times_mean_free_path_1e-16_ohm_m2": 12.9, "lowest_plasma_frequency_eV": 5.14, "highest_plasma_frequency_eV": 6.59, "resistivity_times_mean_free_path_along_best_axis_1e-16_ohm_m2": 10.1, "resistivity_times_mean_free_path_along_worst_axis_1e-16_ohm_m2": 15.5}, "ground_state": {"method": "r²SCAN", "program": "dft", "energy_above_hull_meV_per_atom": 38, "magnetic_order": "none"}, "notes_on_the_results": {"notes": ["The plasma frequency is 6.59 eV at 4° from [10−1], 5.32 at 6° from [101] and 5.14 along b, with a root mean square of 5.72. On their own k-mesh, these sums have 0.29 states per eV and atom at the Fermi level.", "The resistivity times λ is 10.1 × 10⁻¹⁶ Ω m² at 3° from [10−1], 14.6 at 5° from [101] and 15.5 along b, with a harmonic mean of 12.9."]}, "run_times": {"this_property": ["r²SCAN single point with band energies (6 atoms, 540 k-points, bands at 216 k-points): 17 s on 4 vCPUs (AMD EPYC).", "r²SCAN single point with band energies, 7 runs (6 atoms, 540 k-points): from 6 s (bands at 320 k-points) to 16 s (bands at 2,365 k-points) on 16 vCPUs (AMD EPYC), summing to 71 s.", "BoltzTraP2, band interpolation and Boltzmann transport, 3 runs (6 atoms, 3 bands): from 10 s (216 irreducible k-points) to 20 s (1,663 irreducible k-points) on 4 vCPUs (AMD EPYC), summing to 41 s.", "BoltzTraP2, band interpolation and Boltzmann transport (6 atoms, 3 bands, 4,730 irreducible k-points): 52 s on 32 vCPUs (Intel Xeon).", "Together these used 51 vCPU-minutes."]}}